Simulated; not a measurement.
{"formula": "PrIrGe2", "space_group": "Immm", "property": "relaxed structure and formation energy", "method": {"name": "r²SCAN", "program": "our DFT code", "known_error": "On compounds of trivalent lanthanides with 4f in the core in our tests, it missed measured volumes by 1.5% and five formation enthalpies by 0.1 eV per atom on average. Its competing phases and elements may have used any of our builds. Put on one zero, their energies agreed within 0.13 meV per atom in nine of ten, but about one magnetic run in fifty ended in another state."}, "notes": ["A learned potential took the relaxation's first steps, and DFT finished it. No distortion of lower symmetry was looked for, except any that an order of spins or orbitals brings, so the crystal may be unstable against one.", "The values with spin–orbit coupling rest on a further run, with no atom moved. All the others leave it out. The coupling's change in the states at the Fermi level is from a coarse mesh of k-points, which in our tests left it up to 0.06 per eV per atom off.", "The hull is built from a list of measured and predicted phases of these elements, in the same method. Most of those were relaxed by a learned potential and then loosely by DFT, which in a few left the potential's cell as it was.", "The states at the Fermi level are averaged over about 0.1 eV.", "A label such as Pr1 counts that element's sites, in the structure's order.", "The formation energy is relative to double hcp Pr, fcc Ir and diamond Ge.", "Pr is calculated as trivalent, with its 4f electrons held in the core, so their moment and levels are left out. Its PAW file is pslibrary's, regenerated with an added f projector that was set by agreement with VASP.", "Holding 4f in the core leaves false steps in formation energy from one lanthanide to the next. The energy above the hull mostly cancels these steps. A frozen 4f shell overstates the lanthanides' contraction.", "Its values with spin–orbit coupling are our DFT code's without it, plus the changes that VASP finds in r²SCAN, since our DFT code can't add it with our PAW files that hold 4f electrons in the core."], "structure": {"cell": {"a": 4.401, "b": 8.98, "c": 16.279}, "sites": [["Pr", "4g", 0, 0.2416, 0], ["Pr", "4i", 0, 0, 0.2069], ["Ir", "8l", 0, 0.2465, 0.3534], ["Ge", "4i", 0, 0, 0.4216], ["Ge", "4j", 0.5, 0, 0.0773], ["Ge", "8l", 0, 0.3444, 0.1989]], "relaxed_in": "r²SCAN", "before_relaxation": {"source": "a calculated one from the Materials Project", "space_group": "Immm", "cell": {"a": 4.419, "b": 9.091, "c": 16.351}, "sites": [["Pr", "4g", 0, 0.2353, 0], ["Pr", "4i", 0, 0, 0.2077], ["Ir", "8l", 0, 0.2473, 0.3541], ["Ge", "4i", 0, 0, 0.421], ["Ge", "4j", 0.5, 0, 0.078], ["Ge", "8l", 0, 0.3429, 0.1992]]}}, "values": {"formation_energy_eV_per_atom": -0.85, "energy_above_hull_meV_per_atom": 5, "band_gap_eV": 0.0, "states_at_fermi_level_per_eV_per_atom": 0.36, "unenhanced_sommerfeld_coefficient_mJ_per_K2_per_mol_of_atoms": 0.84, "density_g_per_cm3": 9.88, "volume_Å3_per_atom": 20.1, "magnetic_order_without_4f_moments": "none", "formation_energy_with_spin_orbit_eV_per_atom": -0.849, "band_gap_with_spin_orbit_eV": 0.0, "states_at_fermi_level_with_spin_orbit_per_eV_per_atom": 0.36, "dimensions_of_bonding": 3, "is_polar": false, "nearest_neighbours_Å": {"Ir–Ge": 2.48, "Ge–Ge": 2.52, "Pr–Ge": 3.02, "Pr–Ir": 3.25}, "neighbours": {"Pr1": "4 Ir at 3.25 Å and 10 Ge (4 at 3.34, 2 at 3.37 and 4 at 3.44 Å)", "Pr2": "9 Ge (8 at 3.02 to 3.10 and 1 at 3.50 Å) and 6 Ir (2 at 3.25 and 4 at 3.31 Å)", "Ir": "5 Ge at 2.48 to 2.66 Å and 5 Pr (3 at 3.25 and 2 at 3.31 Å)", "Ge1": "2 Ir at 2.48 Å, 1 Ge at 2.55 Å and 5 Pr (4 at 3.44 and 1 at 3.50 Å) [4 more Ge at 3.26 Å]", "Ge2": "1 Ge at 2.52 Å, 2 Ir at 2.54 Å and 6 Pr (2 at 3.05 and 4 at 3.34 Å)", "Ge3": "3 Ir (2 at 2.50 and 1 at 2.66 Å), 1 Ge at 2.79 Å and 4 Pr (2 at 3.02, 1 at 3.10 and 1 at 3.37 Å) [4 more Ge at 3.24 to 3.26 Å]"}, "lowest_mixture_of_other_formulas": [{"formula": "Pr2Ir3Ge5", "space_group": "Ibam", "share_of_atoms": 0.625, "formation_energy_eV_per_atom": -0.805, "structure_is_from": "the Materials Project"}, {"formula": "Pr2IrGe3", "space_group": "Fmmm", "share_of_atoms": 0.375, "formation_energy_eV_per_atom": -0.886, "structure_is_from": "Alexandria"}], "energy_above_that_mixture_meV_per_atom": -15}, "notes_on_the_results": {"notes": ["The crystal lies 5 meV per atom above another structure of this formula, one built by analogy with a form of PrCoGe₂, in space group Cmcm. That structure has a formation energy of −0.856 eV per atom and 20.4 Å³ per atom, and is listed with 8 atoms in its primitive cell. On its own mesh of k-points, that structure's gap is zero in r²SCAN.", "The relaxed crystal is itself among the listed phases, one from the Materials Project, and the Materials Project or the COD lists a sample in its space group.", "No lower state came from starting with parallel or opposed spins."]}, "run_times": {"relaxation_and_ground_state": ["The learned potential PET-OMat, first guess at the structure, which DFT may not use (16 atoms): 7 s on 4 vCPUs (AMD EPYC).", "Our DFT code, r²SCAN single point, 3 runs (16 atoms): from 20 s (128 k-points, light settings) to 42 s (45 k-points, spin-polarised) on 4 vCPUs (AMD EPYC), summing to 83 s.", "Our DFT code, r²SCAN single point, 9 runs: from 12 s (16 atoms, 120 k-points, spin-polarised, light settings) to 37 s (32 atoms, 64 k-points, spin-polarised, light settings) on 16 vCPUs (AMD EPYC), summing to 2.8 min.", "Our DFT code, r²SCAN relaxation, 2 runs (16 atoms): 25 s (288 k-points, 5 steps) and 27 s (135 k-points, 8 steps) on 16 vCPUs (AMD EPYC).", "Our DFT code, r²SCAN single point with band energies (16 atoms, 135 k-points, bands at 123 k-points): 27 s on 16 vCPUs (AMD EPYC)."]}}